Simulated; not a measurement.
{"formula": "Ca[B(OH)4]2·2H2O", "space_group": "P2/c", "property": "dielectric response", "method": {"name": "r²SCAN perturbation theory for the field, and r²SCAN+rVV10 finite displacements for the vibrations, at 0 K", "program": "dft"}, "notes": ["Harmonic stretches of bonds to H lie several per cent above the real ones.", "Any group that turns in the real crystal, and would add to the static permittivity, is held here in one orientation.", "The indices and the reflectance, at normal incidence, hold well below the gap and above the vibrations, and the polarisability is by Clausius and Mossotti's relation. A single permittivity is a mean over directions, and the single index and the reflectance follow from the mean electronic permittivity. The principal indices are listed lowest first, and the birefringence is their spread.", "Tensors have x along a and y in the plane of a and b, and a Born tensor is that of the atom at its site's listed position, with a row for each direction of the field. An element's sites are numbered in the structure's order.", "The listed frequencies are harmonic, at Γ and transverse, with each degenerate set given once. Stability away from Γ wasn't calculated.", "The remaining notes are on the crystal's structure and ground state.", "The gap in r²SCAN+rVV10 is typically 20 to 30% too narrow, by our tests."], "structure": {"cell": {"a": 7.819, "b": 6.522, "c": 7.876, "beta": 104.43}, "sites": [["Ca", "2e", 0, 0.033, 0.25], ["H", "4g", 0.085, 0.3406, 0.0135], ["H", "4g", 0.2161, 0.4803, 0.2495], ["H", "4g", 0.3391, 0.1623, 0.8077], ["H", "4g", 0.3554, 0.2313, 0.4148], ["H", "4g", 0.3672, 0.3278, 0.0788], ["H", "4g", 0.3764, 0.0897, 0.1001], ["B", "4g", 0.1846, 0.2733, 0.5705], ["O", "4g", 0.0078, 0.225, 0.9646], ["O", "4g", 0.2286, 0.4817, 0.6336], ["O", "4g", 0.2279, 0.2532, 0.4007], ["O", "4g", 0.2718, 0.1129, 0.6931], ["O", "4g", 0.421, 0.2046, 0.0422]], "relaxed_in": "r²SCAN+rVV10", "starting_structure": "a measured one from the Crystallography Open Database"}, "values": {"static_permittivity": 4.97, "electronic_permittivity": 2.37, "ionic_permittivity": 2.6, "refractive_index": 1.54, "principal_refractive_indices": [1.536, 1.54, 1.547], "birefringence": 0.012, "reflectance_below_the_gap": 0.045, "electronic_polarisability_Å3_per_formula_unit": 14.6, "static_permittivity_tensor": [[4.66, 0, 0.61], [0, 4.99, 0], [0.61, 0, 5.26]], "electronic_permittivity_tensor": [[2.36, 0, 0], [0, 2.39, 0], [0, 0, 2.37]], "born_charges_e": [{"site": "Ca", "mean": 2.27, "tensor": [[2.16, 0, -0.02], [0, 2.28, 0], [-0.07, 0, 2.37]]}, {"site": "H1", "mean": 0.62, "tensor": [[0.59, 0.34, 0.22], [0.36, 0.77, 0.27], [0.23, 0.27, 0.51]]}, {"site": "H2", "mean": 0.54, "tensor": [[0.33, 0.08, -0.03], [0.09, 0.61, -0.31], [-0.04, -0.31, 0.67]]}, {"site": "H3", "mean": 0.58, "tensor": [[0.39, 0.01, 0.13], [0.02, 0.32, 0.06], [0.14, 0.1, 1.03]]}, {"site": "H4", "mean": 0.66, "tensor": [[1.29, -0.14, 0.07], [-0.12, 0.36, -0.02], [0.09, -0.03, 0.33]]}, {"site": "H5", "mean": 0.59, "tensor": [[0.6, -0.41, -0.07], [-0.37, 0.82, 0.13], [-0.05, 0.13, 0.35]]}, {"site": "H6", "mean": 0.59, "tensor": [[0.51, 0.34, -0.13], [0.29, 0.82, -0.24], [-0.1, -0.21, 0.45]]}, {"site": "B", "mean": 2.21, "tensor": [[2.04, -0.02, -0.04], [0.04, 2.37, 0.06], [0, 0, 2.21]]}, {"site": "O1", "mean": -1.44, "tensor": [[-1.67, -0.03, -0.16], [-0.03, -1.36, -0.11], [-0.17, -0.15, -1.29]]}, {"site": "O2", "mean": -1.43, "tensor": [[-1.05, -0.06, -0.11], [-0.05, -2.07, -0.25], [-0.11, -0.19, -1.16]]}, {"site": "O3", "mean": -1.45, "tensor": [[-1.58, -0.04, 0.28], [-0.03, -1.17, -0.06], [0.24, 0.05, -1.59]]}, {"site": "O4", "mean": -1.42, "tensor": [[-1.22, 0.22, -0.06], [0.19, -1.44, 0.27], [-0.14, 0.27, -1.61]]}, {"site": "O5", "mean": -1.19, "tensor": [[-1.31, -0.01, -0.07], [-0.02, -1.17, 0.01], [-0.05, 0, -1.09]]}], "infrared_active_frequencies_cm-1": [92, 119, 128, 138, 160, 171, 184, 188, 215, 215, 224, 238, 243, 249, 269, 282, 308, 319, 394, 395, 440, 465, 523, 527, 544, 551, 570, 580, 625, 646, 652, 663, 678, 726, 741, 758, 774, 798, 821, 858, 864, 912, 932, 932, 959, 979, 990, 999, 1005, 1073, 1118, 1130, 1198, 1209, 1246, 1258, 1281, 1292, 1687, 1689, 3262, 3267, 3326, 3329, 3353, 3379, 3408, 3410, 3487, 3488, 3556, 3576], "permittivity_that_each_adds": [0.05, 0.0, 0.08, 0.07, 0.02, 0.35, 0.13, 0.0, 0.18, 0.08, 0.06, 0.21, 0.09, 0.04, 0.0, 0.0, 0.05, 0.18, 0.0, 0.0, 0.02, 0.01, 0.02, 0.01, 0.0, 0.02, 0.0, 0.0, 0.01, 0.01, 0.09, 0.03, 0.0, 0.02, 0.01, 0.01, 0.03, 0.0, 0.1, 0.01, 0.03, 0.02, 0.0, 0.06, 0.09, 0.01, 0.02, 0.06, 0.0, 0.05, 0.01, 0.01, 0.02, 0.03, 0.02, 0.03, 0.01, 0.0, 0.01, 0.0, 0.0, 0.04, 0.0, 0.02, 0.0, 0.02, 0.01, 0.01, 0.0, 0.01, 0.01, 0.01], "other_optical_frequencies_cm-1": [106, 108, 120, 125, 149, 150, 159, 166, 169, 174, 199, 203, 227, 228, 232, 242, 246, 269, 283, 314, 322, 408, 415, 427, 436, 521, 526, 547, 559, 561, 566, 645, 647, 659, 690, 693, 723, 758, 766, 772, 784, 797, 846, 866, 883, 923, 933, 974, 976, 986, 1006, 1012, 1045, 1100, 1151, 1224, 1235, 1254, 1274, 1285, 1295, 1686, 1695, 3257, 3258, 3316, 3322, 3337, 3379, 3393, 3408, 3488, 3505, 3555, 3576], "highest_polar_longitudinal_frequency_cm-1": 3601}, "measured": ["Measured: refractive index 1.51 (hexahydroborite, at 589 nm, greatest principal value).", "Measured: refractive index 1.498 (hexahydroborite, at 589 nm, least principal value)."], "ground_state": {"method": "r²SCAN+rVV10", "program": "dft", "energy_above_hull_meV_per_atom": 3, "magnetic_order": "none"}, "notes_on_the_results": {"notes": ["Of the 2.60 that the ions add to the mean permittivity, 0.35 comes from the vibration at 171 cm⁻¹ (kinetic energy 68% O and 25% Ca) and 0.21 from that at 238 cm⁻¹ (78% O and 16% Ca). The polar vibrations' mean frequency, weighted by what each adds and taken over inverse squares, is 248 cm⁻¹. That leaves out those under 128 cm⁻¹, which together add only 0.05.", "The lowest optical vibration's kinetic energy is 79% O and 11% B, and the highest one's 94% H.", "The structure's symmetry forbids piezoelectricity.", "The remaining notes are on the crystal's structure and ground state.", "Its volume ends 6% smaller than in the measured structure from which it began. The calculation leaves out thermal and zero-point expansion."], "on_the_method": {"known_error": "In our tests against measurements, in r²SCAN, electronic permittivities of main-group and closed-shell compounds were typically 4% too high (65 crystals), and static ones under 20 were 4% off (85, mostly measured at room temperature), but no tested crystal was molecular or hydrogen-bonded."}}, "run_times": {"this_property": ["r²SCAN+rVV10 finite-difference Γ-point phonons with their ground state (50 atoms, 24 k-points): 6.6 min on 16 vCPUs (Intel Xeon).", "r²SCAN DFPT permittivity and Born charges with their ground state (50 atoms, 24 k-points, further k-points of its own for the field's response): 29 s on 16 vCPUs (Intel Xeon).", "Together these used 1.9 vCPU-hours."]}}